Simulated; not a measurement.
{"formula": "K2B10O14(OH)4·H2O", "space_group": "P-1", "property": "refractive index and optical absorption", "method": {"name": "r²SCAN by independent particles, moved to HSE06's gap, without excitons, local fields, phonons or spin–orbit coupling", "program": "dft", "known_error": "In our tests on 54 crystals with direct gaps over 1.2 eV, it missed the refractive index measured below the gap by 3% on average, while Abbe numbers were about a quarter too high, and absorption near the edge was often only half the measured."}, "notes": ["The onsets share the error of HSE06's gap. In our tests on 19 crystals other than halides to which it gave over 6 eV, HSE06 missed the measured gap, mostly an edge of absorption, by 0.65 eV on average, and was usually too narrow.", "The remaining notes are on the crystal's structure and ground state.", "The gap in r²SCAN is typically 20 to 30% too narrow, by our tests."], "structure": {"cell": {"a": 7.57, "b": 9.22, "c": 11.737, "alpha": 99, "beta": 106.55, "gamma": 91.22}, "sites": [["K", "2i", 0.021, 0.4549, 0.2412], ["K", "2i", 0.4331, 0.247, 0.7121], ["H", "2i", 0.056, 0.8058, 0.6046], ["H", "2i", 0.082, 0.9335, 0.788], ["H", "2i", 0.127, 0.3826, 0.4948], ["H", "2i", 0.2245, 0.8131, 0.788], ["H", "2i", 0.2426, 0.1135, 0.1355], ["H", "2i", 0.3607, 0.919, 0.0345], ["B", "2i", 0.0755, 0.8333, 0.4407], ["B", "2i", 0.0846, 0.1464, 0.9744], ["B", "2i", 0.0953, 0.8326, 0.2349], ["B", "2i", 0.1285, 0.6671, 0.0559], ["B", "2i", 0.2738, 0.0154, 0.4083], ["B", "2i", 0.3152, 0.5565, 0.5553], ["B", "2i", 0.3211, 0.4516, 0.0542], ["B", "2i", 0.4575, 0.2444, 0.4047], ["B", "2i", 0.4921, 0.7469, 0.9766], ["B", "2i", 0.4969, 0.6484, 0.767], ["O", "2i", 0.001, 0.738, 0.9773], ["O", "2i", 0.0132, 0.7803, 0.3209], ["O", "2i", 0.0135, 0.7627, 0.5167], ["O", "2i", 0.048, 0.105, 0.8542], ["O", "2i", 0.0989, 0.8361, 0.7466], ["O", "2i", 0.1712, 0.7065, 0.176], ["O", "2i", 0.1967, 0.456, 0.469], ["O", "2i", 0.1975, 0.9571, 0.4867], ["O", "2i", 0.2012, 0.5493, 1.0008], ["O", "2i", 0.2123, 0.0745, 0.0496], ["O", "2i", 0.2451, 0.9475, 0.2936], ["O", "2i", 0.3444, 0.558, 0.6754], ["O", "2i", 0.3723, 0.4518, 0.1737], ["O", "2i", 0.3821, 0.3517, 0.9755], ["O", "2i", 0.3841, 0.1433, 0.4566], ["O", "2i", 0.4061, 0.2514, 0.2856], ["O", "2i", 0.408, 0.6577, 0.5134], ["O", "2i", 0.4227, 0.7392, 0.8559], ["O", "2i", 0.4435, 0.8436, 0.0609]], "relaxed_in": "r²SCAN", "starting_structure": "a measured one from the Crystallography Open Database"}, "values": {"refractive_index_at_long_wavelengths": 1.52, "electronic_permittivity": 2.3, "refractive_index_at_589_nm": 1.52, "refractive_index_at_589_nm_by_polarisation": {"along a": 1.5, "at 4° from b": 1.52, "nearly perpendicular to the ab plane": 1.56}, "birefringence_at_long_wavelengths": 0.064, "birefringence_at_589_nm": 0.066, "abbe_number": 84, "onset_of_direct_absorption_at_1_per_μm_eV": 8.27, "onset_above_band_gap_eV": 0.53, "onset_of_direct_absorption_at_10_per_μm_eV": 8.72, "direct_absorption_at_589_nm_per_μm": 0, "efficiency_of_an_ideal_solar_cell_0.5_μm_thick_by_direct_absorption_percent": 0.0}, "ground_state": {"method": "r²SCAN", "program": "dft", "energy_above_hull_meV_per_atom": 0, "magnetic_order": "none"}, "notes_on_the_results": {"notes": ["Every transition is moved up by 1.13 eV, which makes the least direct gap 7.78 eV, as in HSE06. The band gap in HSE06 is 7.74 eV, and without phonons nothing is absorbed between the two.", "The transition across r²SCAN's least direct gap, at Γ, is forbidden or nearly so: its Kane energy 2|p|²/m is under 0.01 eV. The first transition at that point whose mean Kane energy is 1 eV or more lies 1.09 eV higher.", "Direct absorption that is under 1 per μm, but can still matter in a thick piece, begins at the least direct gap of 7.78 eV.", "Some polarisation reaches 1 per μm at 8.13 eV, and at 8.50 eV all of them do, a spread of 0.38 eV. The first polarisation lies at 22° from b and the last at 39° from c, 84° apart.", "Up to 15 eV, the mean ε₂, smoothed by 0.1 eV, has peaks of 2.2 at 9.8 eV and 2.3 at 11.0 eV."]}, "run_times": {"this_property": ["HSE06 single point with band energies (74 atoms, 12 k-points, bands at 7 k-points): 38 s on 32 vCPUs (AMD EPYC).", "r²SCAN single point with independent-particle optics (74 atoms, 24 k-points, 12-point k-mesh for the optics, 375 bands, k·p interpolation between the k-points): 97 s on 16 vCPUs (AMD EPYC).", "r²SCAN single point with independent-particle optics (74 atoms, 24 k-points, 1 k-point for the optics, 141 empty bands): 37 s on 16 vCPUs (AMD EPYC).", "Together these used 56 vCPU-minutes."]}}